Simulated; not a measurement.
{"formula": "HfTaNb2", "space_group": "Fm-3m", "property": "plasma frequency and Fermi velocity", "method": {"name": "r²SCAN", "program": "The DFT code and BoltzTraP2 26.3.1", "known_error": "In our tests on 28 metals, its plasma frequencies missed the measured ones by 13% in the median and were mostly too high, most of all in the magnets Fe and FeSn, at 1.7 and 2.6 times the measured."}, "notes": ["BoltzTraP2 interpolated the bands from 104 irreducible k-points. The sums over the Fermi surface are at 300 K, without spin–orbit coupling. The plasma frequency is Drude's, unscreened. All electrons are taken to have one mean free path λ, which isn't calculated. Correlations that make electrons heavier are left out."], "values": {"plasma_frequency_eV": 7.53, "rms_fermi_velocity_1e5_m_per_s": 4.88, "resistivity_times_mean_free_path_1e-16_ohm_m2": 4.61}, "structure": {"cell": {"a": 6.709}, "sites": [["Hf", "4a", 0, 0, 0], ["Ta", "4b", 0.5, 0.5, 0.5], ["Nb", "8c", 0.25, 0.25, 0.25]], "relaxed_in": "r²SCAN", "starting_structure": "a calculated one from the Alexandria database"}, "ground_state": {"method": "r²SCAN", "program": "dft", "energy_above_hull_meV_per_atom": 87, "magnetic_order": "none"}, "notes_on_the_results": {"notes": ["On their own k-mesh, these sums have 1.72 states per eV and atom at the Fermi level."]}, "run_times": {"this_property": ["r²SCAN single point with band energies, 3 runs (4 atoms, 9×9×9 k-mesh): from 10 s (bands at 45 k-points) to 16 s (bands at 320 k-points) on 4 vCPUs (Intel Xeon), summing to 37 s.", "BoltzTraP2, band interpolation and Boltzmann transport, 2 runs (4 atoms, 5 bands): 11 s (104 irreducible k-points) and 15 s (45 irreducible k-points) on 4 vCPUs (AMD EPYC).", "Together these used 4.2 vCPU-minutes."]}}